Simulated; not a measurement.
{"formula": "TiS3", "space_group": "P2_1/m", "property": "point defect", "of": {"defect": "F on S's site", "site": ["S", "2e", 0.7381, 0.25, 0.4498]}, "method": {"name": "r²SCAN+rVV10 supercell at one k-point, searched from several starting structures in PBEsol, corrected for its size, and set against HSE06's band edges", "program": "VASP 6.6.1, with our DFT code for the band edges and the permittivity, and pydefect 0.10.1 for the correction", "known_error": "Twenty donors' levels were 0.15 eV from measured ones on average, but the seven deeper than 0.1 eV were 0.4 off and the worst 1.4; formation energies were 0.5 eV off for Schottky and Frenkel pairs, nearly all in halides, and a like calculation of neutral oxygen vacancies was 0.8 eV off."}, "notes": ["F₂ is taken as no richer than at 1000 K and 1 bar, and all else is at 0 K.", "A DX centre isn't ruled out, since the search has missed that deep state of charge −1 in other such donors. Only the nearest neighbours are listed, so longer bonds may be left out."], "caution": "Some of these results are doubtful; see the notes after them.", "structure": {"cell": {"a": 4.996, "b": 3.403, "c": 8.818, "beta": 97.44}, "sites": [["Ti", "2e", 0.2155, 0.25, 0.3476], ["S", "2e", 0.0293, 0.25, 0.822], ["S", "2e", 0.6227, 0.25, 0.8254], ["S", "2e", 0.7381, 0.25, 0.4498]], "relaxed_in": "r²SCAN+rVV10", "starting_structure": "a measured one from the Crystallography Open Database"}, "values": {"host_band_gap_eV": 1.09, "stable_charges": [1, 0], "further_charges_may_be_stable": true, "transition_levels": [{"charges": "+1/0", "above_valence_band_eV": 1.0, "below_conduction_band_eV": 0.08, "kind": "shallow donor"}], "formation_energy_with_fermi_level_at_valence_band_top_eV": {"+1": 0.25, "0": 1.25}, "formation_energy_with_fermi_level_in_mid_gap_eV": 0.79, "growth_for_these_energies": {"favours_the_defect": "most", "chemical_potentials_from_elements_at_0_K_eV": {"F": -3.48, "S": -0.1}, "in_equilibrium_with": ["solid TiS₂ from the Materials Project", "solid TiF₄ from our own calculations"]}}, "ground_state": {"method": "r²SCAN+rVV10", "program": "our DFT code", "energy_above_hull_meV_per_atom": 0, "magnetic_order": "none"}, "notes_on_the_results": {"notes": ["Charges from +1 to −1 were calculated, in a supercell of 48 atoms whose images lie 9.6 Å apart. There, at one mean-value k-point, away from Γ, VASP relaxed ten defect structures with PBEsol, and then, with r²SCAN+rVV10, the best at each charge that the defect held. A relaxation stops, often at its first step in the second functional, once it is predicted to gain under 4 meV more in the first or 8 meV in the second, and that gain is counted. One that runs out of steps may have up to 50 meV left. The size correction (after Kumagai and Oba) uses a static permittivity of 7 to 21 by axis, from our DFT code's perturbation theory with r²SCAN. That functional gives this crystal a direct gap of only 0.52 eV, so the permittivity is a rough one, from a coarse k-mesh that avoids the points of high symmetry. Of three sites it is on the one that is lowest at a charge of +1, by 0.51 and 0.99 eV in PBEsol. Its other charges were started only there, and on another site its levels may differ.", "Aligned by the mean electrostatic potential, HSE06's valence-band top lies 0.25 eV below r²SCAN+rVV10's, and its conduction-band bottom 0.35 eV above r²SCAN+rVV10's, whose gap is 0.48 eV with the supercell's settings. Unless it is said below, a deep level stays put while those edges move, so its depth changes by that edge's shift.", "The level (+1/0) is shallow: no deeper state of its electron was found by a search that began in PBEsol, and a hydrogen-like model with a calculated band mass of 0.87 free-electron masses binds it by roughly 0.085 eV.", "At a charge of +1, it has 2 Ti at 2.10 Å, where S had 4 Ti at 2.46 to 2.66 Å, and lies 0.5 Å off the site.", "The remaining notes are on the crystal's structure and ground state.", "Learned potentials relaxed some other structures of this formula and put them higher, and DFT didn't calculate them, so one may still be lower.", "In r²SCAN+rVV10, a gap as narrow as this crystal's is often half the real one, or less."]}, "run_times": {"this_property": ["Our DFT code, r²SCAN single point, 2 runs (8 atoms): 4 s (72 k-points) and 7 s (288 k-points) on 4 vCPUs.", "Our DFT code, r²SCAN single point with band energies, 4 runs (8 atoms, 150 k-points): from 5 s (bands at 4 k-points) to 11 s (bands at 244 k-points) on 4 vCPUs, summing to 31 s.", "Our DFT code, HSE06 single point with band energies (8 atoms, 120 k-points, bands at 2 k-points): 48 s on 16 vCPUs (AMD EPYC).", "Our DFT code, r²SCAN DFPT permittivity and Born charges with their ground state (8 atoms, 70 k-points): 3.3 min on 4 vCPUs (Intel Xeon 6975P-C).", "Our DFT code, r²SCAN DFPT Γ-point phonons with their ground state (8 atoms, 70 k-points): 9.9 min on 4 vCPUs (Intel Xeon 6975P-C).", "pydefect, finite-size charge corrections, 9 runs: 2 to 3 s each on 4 vCPUs (AMD EPYC), summing to 20 s.", "Its runs, timed or not, include those on the perfect crystal, and any on an element, but not those behind its hull of competing phases."]}}